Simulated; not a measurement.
{"step": "Co(iPr-amd)* → Co* + iPr-amd*", "abbreviations": {"iPr-amd": "N,N'-diisopropylacetamidinate, C8H17N2"}, "face": "CoAl(110)", "about": "Part of a network of reactions for the thermal atomic layer deposition of CoAl on itself. The slab was cut from the crystal at rev-vdW-DF2's lattice (a = 2.839 Å), and is 6.2 Å thick, with its lowest 50% of atoms held and Al and Co outermost. It's the face that NiAl and RhAl have lowest in rev-vdW-DF2, and its surface energy is 5% above that of CoAl's own lowest, (210), at the middle of the film's range of chemical potentials. In rev-vdW-DF2's tests of this slab with Cl, CO and an adatom, a finer k-mesh than the energies' moved an energy of adsorption by up to 0.02 eV (0.8%), a wider cell (where the site was the same) by 0.006 eV (0.3%), and more held layers by 0.04 eV (1.9%), where the percentages are of those energies' mean size. The clean slab has no moment in rev-vdW-DF2, but r²SCAN+rVV10 has a magnetic state that is 41 meV an atom lower, which isn't used.", "method": "Plane-wave PAW DFT in our DFT code. rev-vdW-DF2 made the structures and vibrations, from starts that learned potentials proposed, and r²SCAN+rVV10, optB88-vdW and RPBE are single points on those structures. optB88-vdW is close kin to rev-vdW-DF2, so their agreement shows little, and RPBE has no dispersion, so it binds large fragments too weakly. A star marks what is adsorbed. Each fragment is alone in its cell on a clean face, where a film that grows is crowded and rough. Energies are electronic, with no zero-point energy unless they say so. The slab is Al56Co56, with its lowest 56 atoms held, in a cell of 1.60 nm² by 25 Å, with a dipole correction. Its k-mesh is 2×2 shifted for structures and 2×2 shifted for energies, which are extrapolated from a Gaussian smearing of 0.2 eV. Each energy had a search for lower electronic states. rev-vdW-DF2's also tested for a magnet, and the other methods have spin only where it found one. Wavenumbers are with the slab held still, so by the reduced mass the stretch of a bond to one of its atoms is too low, by up to about half where that atom is much the lighter. Reactants and products are each at their lowest found, and apart, from runs that aren't among those timed here. Atoms count as bonded within 1.22 times the sum of their covalent radii plus 0.1 Å, and hollows of different stacking aren't told apart.", "search": "The learned potential PET-MAD began 32 scans, and refined the lowest, which it also tried at 24 other places. Another learned potential climbed from 32 copies of the lowest tops. DFT tried 4 of the lowest paths, and a lower one may exist. Moves between sites and conformers are taken to be faster than the step. One calculator jumped between all these structures, which is the likely cause of any warning on its trajectory's energy.", "known_errors": ["Against 15 barriers of small molecules on Ru, Rh, Ir and NiAl, derived from measurements (three are those of functionals that match molecular beams, one of them RPBE), the mean absolute error was 0.41 eV (46% of the mean size) in rev-vdW-DF2, 0.50 (55%) in r²SCAN+rVV10, 0.35 (39%) in optB88-vdW and 0.16 (18%) in RPBE. On average rev-vdW-DF2 put the 7 from the gas 0.56 eV (77%) too low, the 5 splittings on the surface 0.29 eV (31%) too low and the 3 recombinations 0.28 eV (22%) too high. In rev-vdW-DF2, 29 differences between them of over 0.2 eV (0.87 on average) were 58% off, and 86% had the right sign. So rev-vdW-DF2 missed our pass mark (0.2 eV and 25%, with differences under 50% off and 85% right in sign). RPBE met it. Trends between faces are barely tested. No measured case had a halogen, a precursor or a large ligand, or was on Mo or a silicide.", "In all 26 whole reactions that were checked against tabulated enthalpies (of metal halides, carbonyls and RuO₄), all four methods put the way from the gaseous precursor to the film too far uphill, by a mean 1.6 to 1.9 eV a molecule (47% to 57% of the mean size). Their spread doesn't show this error, and how it's shared among the steps is unknown.", "A random 162 steps were searched again on PET-MAD alone, about three times as hard and from another seed. In rev-vdW-DF2 its top was over 0.1 eV lower (about 14% of a typical barrier) in 24, and that much higher in 11. Only 10 of the lower ones were converged saddles that lead to the products, and those were at most 0.5 eV lower.", "As a test of the program alone, VASP made r²SCAN+rVV10 single points on the same structures for 1099 steps of smaller fragments without spin. Its barriers differed from our DFT code's by a mean 0.004 eV (0.6% of their mean size), and by at most 0.03."], "outcome": "The top is a saddle that was converged on DFT's forces, with a negative curvature along its mode. DFT relaxations from its two sides gave the structures before and after it. Those could stop at 0.05 eV/Å, so either may be a shelf and no true minimum.", "top_above_the_reactants_eV": {"rev-vdW-DF2": 0.48, "r²SCAN+rVV10": 0.7, "optB88-vdW": 0.45, "RPBE": 0.42, "range": "0.28 eV, 55% of their mean size (0.25 eV without RPBE)"}, "reaction_energy_eV": {"rev-vdW-DF2": -0.01, "optB88-vdW": 0.06, "RPBE": 0.39, "signs": "too near zero to tell"}, "rates": {"about": "By transition-state theory, at kT/h over the highest in free energy of the top and the two sides, with no tunnelling, diffusion or count of equivalent paths. Where two fragments meet, a constant is per site, and is to be multiplied by both coverages. The adsorbate's atoms vibrate harmonically on a rigid slab, with imaginary modes and those under 50 cm⁻¹ raised to that, which understates the entropy of what is loosely bound.", "°C": [200, 300, 400], "forward": {"rev-vdW-DF2_zero_point_change_to_the_top_eV": 0.01, "rev-vdW-DF2_prefactor_over_the_top_at_300_°C_per_s": "8.9e+12", "log10_rate_constant_per_s": {"rev-vdW-DF2": [7.7, 8.6, 9.3], "r²SCAN+rVV10": [5.4, 6.8, 7.7], "optB88-vdW": [8.0, 8.9, 9.5], "RPBE": [8.0, 8.8, 9.4], "range": [2.6, 2.1, 1.8], "range_without_RPBE": [2.6, 2.1, 1.8]}}, "backward": {"rev-vdW-DF2_zero_point_change_to_the_top_eV": 0.0, "rev-vdW-DF2_prefactor_over_the_top_at_300_°C_per_s": "5.5e+13", "log10_rate_constant_per_s": {"rev-vdW-DF2": [8.5, 9.4, 10.1], "r²SCAN+rVV10": [7.8, 8.9, 9.6], "optB88-vdW": [9.5, 10.3, 10.9], "RPBE": [13.0, 13.1, 13.1], "range": [5.2, 4.2, 3.5], "range_without_RPBE": [1.7, 1.4, 1.3]}}}, "in_rev-vdW-DF2": {"apart": {"Co(iPr-amd)*": "Co to 2 Al and 2 Co; N to 1 Al and 1 Co; H to 1 Co", "Co*": "Co to 2 Al and 2 Co", "iPr-amd*": "C to 1 Co; N to 1 Al and 1 Co (×2)"}, "along_the_path": {"before": {"eV_against_the_top_on_the_structures_mesh": -0.01, "parting_Co1–N7_Å": 2.19, "bonded": "Co to 2 Al and 2 Co; N to 1 Al; N to 1 Co"}, "top": {"eV_against_the_top_on_the_structures_mesh": 0.0, "parting_Co1–N7_Å": 2.45, "bonded": "Co to 2 Al and 2 Co; N to 1 Al; N to 1 Co"}, "after": {"eV_against_the_top_on_the_structures_mesh": -0.24, "parting_Co1–N7_Å": 3.69, "bonded": "Co to 2 Al and 2 Co; N to 1 Al; N to 1 Co"}}, "at_the_top": {"bonds_to_the_slab_Å": {"Co1–Co(s)": [2.15, 2.35], "Co1–Al(s)": [2.44, 2.81], "N7–Al(s)": [2.0], "N18–Co(s)": [2.02]}, "own_bonds_Å": {"C2–C6": 1.51, "C6–N7": 1.38, "N7–C8": 1.5, "C8–C10": 1.53, "C8–C14": 1.53, "C6–N18": 1.32, "N18–C19": 1.5, "C19–C21": 1.53, "C19–C25": 1.53}, "bader_charge_e": -0.93, "bader_charges_e": {"Co1": -0.18, "C2": 0.02, "C6": 0.96, "N7": -1.3, "C8": 0.31, "C10": 0.01, "C14": 0.01, "N18": -1.08, "C19": 0.31, "C21": 0.01, "C25": 0.02}, "work_function_eV": {"clean": 5.01, "with_it": 3.92}, "d_band_centre_of_the_bonded_atoms_when_clean_eV": -0.72, "moment_of_the_cell_μB": 4.16, "largest_move_of_a_slab_atom_Å": 0.23, "wavenumbers_cm-1": "48i 59 72 75 76 84 124 135 146 160 161 166 174 184 215 225 234 249 298 319 324 387 397 420 443 480 567 588 695 759 783 853 890 894 904 925 932 983 1002 1012 1104 1108 1114 1124 1143 1155 1256 1275 1283 1305 1342 1347 1353 1367 1368 1373 1407 1413 1419 1430 1435 1438 1441 1446 1450 1464 1491 2582 2846 2858 2905 2931 2935 2941 2972 2979 2995 3000 3007 3021 3022 3028 3061 3137", "structure_Å": "Co1 0.00 0.00 1.52; C2 -0.46 2.42 4.18; H3 -0.76 1.36 4.25; H4 -1.22 3.01 4.70; H5 0.48 2.52 4.73; C6 -0.30 2.79 2.73; N7 0.78 2.26 2.06; C8 2.09 2.05 2.75; H9 2.79 1.89 1.87; C10 2.22 0.77 3.57; H11 1.68 0.81 4.53; H12 1.86 -0.10 3.00; H13 3.29 0.59 3.79; C14 2.63 3.30 3.45; H15 2.15 3.49 4.43; H16 2.48 4.19 2.83; H17 3.71 3.19 3.63; N18 -1.21 3.46 2.04; C19 -2.38 4.05 2.76; H20 -2.93 4.59 1.97; C21 -3.39 3.04 3.31; H22 -3.60 2.27 2.54; H23 -4.34 3.56 3.51; H24 -3.08 2.53 4.23; C25 -1.99 5.20 3.71; H26 -1.47 4.88 4.62; H27 -1.34 5.91 3.17; H28 -2.90 5.74 4.00; Al(s) -1.35 1.22 -0.11; Al(s) 1.11 -2.14 0.06; Co(s) 1.13 0.32 -0.29; Co(s) -1.19 -1.24 -0.09; Al(s) 1.05 2.79 0.15; Co(s) -1.26 3.67 0.03"}}, "notes": ["Whatever has over nine atoms other than H is in a wider cell than the rest. Each energy is taken against its own cell's clean slab."], "doubts": ["Some of these results are doubtful; see the notes after them."], "notes_on_the_results": {"doubts": ["Co(iPr-amd)* has a moment, but r²SCAN+rVV10 would make the whole slab a magnet. So that method ran without spin, and its energy includes rev-vdW-DF2's change with spin, of -0.46 eV.", "Co(iPr-amd)* had the program's warning on its electronic state: unconfirmed state.", "Co* has a moment, but r²SCAN+rVV10 would make the whole slab a magnet. So that method ran without spin, and its energy includes rev-vdW-DF2's change with spin, of -0.68 eV.", "Co* has a moment in RPBE that differs from rev-vdW-DF2's by over 2 μB, so that energy may include the slab's own magnetism.", "Co* had the program's warning on its electronic state: unconfirmed state.", "The top has a moment, but r²SCAN+rVV10 would make the whole slab a magnet. So that method ran without spin, and its energy includes rev-vdW-DF2's change with spin, of -0.55 eV."]}, "run_times": ["a search for a fragment's poses with the learned potential PET-MAD (140 atoms): 1,114 s on 16 vCPUs (AMD EPYC).", "a search for a step's saddles with the learned potential PET-MAD (140 atoms): 2,912 s on 16 vCPUs (AMD EPYC).", "rev-vdW-DF2 search for a saddle and its ends in our DFT code, with the learned potential PET-MAD choosing the steps, 2 runs (140 atoms): 2,138 to 2,343 s each on 16 vCPUs (AMD EPYC).", "rev-vdW-DF2 relaxation of a slab in our DFT code (112 atoms): 90 s on 16 vCPUs (AMD EPYC).", "rev-vdW-DF2 single point on a slab in our DFT code, with a search for lower electronic states, 4 runs (112 to 140 atoms): 39 to 1,144 s each on 16 vCPUs (AMD EPYC, Intel Xeon).", "r²SCAN+rVV10 single point on a slab in our DFT code, with a search for lower electronic states, 2 runs (112 to 140 atoms): 229 to 268 s each on 16 vCPUs (AMD EPYC).", "optB88-vdW single point on a slab in our DFT code, with a search for lower electronic states, 2 runs (112 to 140 atoms): 59 to 796 s each on 16 vCPUs (AMD EPYC).", "RPBE single point on a slab in our DFT code, with a search for lower electronic states, 2 runs (112 to 140 atoms): 37 to 2,121 s each on 16 vCPUs (AMD EPYC, Intel Xeon).", "searches for saddles and their ends with a learned potential, and not DFT (140 atoms): 23 s on one shared H100.", "rev-vdW-DF2 force constants of an adsorbate by finite differences in our DFT code, 5 runs (140 atoms): 1,467 to 4,220 s each on 16 vCPUs (AMD EPYC, Intel Xeon)."]}